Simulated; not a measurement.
{"formula": "Rb2LaUSe4", "space_group": "P2/m", "property": "orbital make-up of the electronic states", "method": {"name": "r²SCAN+rVV10, with Löwdin's projections of the states", "program": "our DFT code", "known_error": "In our tests on 61 crystals, our DFT code and VASP agreed within 0.05 eV on a centre and 1 point on a share nine times in ten, but another choice of orbitals often changes a share by 10 to 60% of itself, and typically moves a centre by 0.1 eV, or by 0.3 for an early metal's d and 0.7 for a metal's p."}, "notes": ["Our DFT code projects the states on free atoms' orbitals, made orthogonal by Löwdin's method, and our own script averages over energy, so counts and shares are approximate.", "A shell's centre is the mean energy of the middle 80% of its filled states, over all its element's atoms, and its marks are the means around their 10% and 90% points. Its count includes its share of the bonds, so a formally empty shell has one too.", "Energies are from the valence-band top, and states are counted down to −12 eV, or −17 for Rb 4p, La 5d, U 6d and Se 4p. A shell may have gaps between its marks, so its centre is a mean and needn't be a level. Weight in a distant band can pull a mark far out, and the centre too.", "In reality the 5f states of U are much changed by spin–orbit coupling and by correlation, which are left out, so their figures are only a rough guide.", "The shares of the highest filled and the lowest empty state are means over any states that are degenerate with them. Those within 0.3 eV can differ, since a flatter band nearby can outweigh that state.", "The rest of the states lies in shells that aren't named, such as most elements' outer s, or in no orbital, as between the atoms. Most metals' empty p shells aren't projected on, so their neighbours' counts and shares take in part of that weight.", "The d shells of La and U are wide enough to take in part of the neighbours' states, so their weight in the filled states can be too high.", "The f shell of La is empty in the free atom, so its count is mixed in from other states, and its weight in the filled states depends much on the projection.", "These states are calculated without spin–orbit coupling, which would split Rb 4p and Se 4p, and could mix or swap the make-up of the band edges.", "The remaining notes are on the crystal's structure and ground state.", "A partly filled 5f shell has several states in r²SCAN, and a calculation can end in one that is up to 0.1 eV per atom above the lowest, with another gap and another ranking of the magnetic orders.", "The ground state's moments on uranium are the spins alone, without the orbital moments that spin–orbit coupling brings. The real moments on uranium, and their order, may be quite different, or they may vanish.", "r²SCAN puts the filled 5f levels of uranium too high and the empty ones too low, so the real gap may be much wider than r²SCAN's.", "The ground state's two gaps alone don't show whether spin–orbit coupling has inverted the bands.", "With spin–orbit coupling a gap in r²SCAN+rVV10 is usually too narrow, unless the bands are inverted, so it needn't be nearer the real one than the gap without.", "r²SCAN+rVV10 can choose the wrong magnetic order, or give one to a crystal that really has none."], "values": {"filled_shells": {"Rb 4p": {"electrons_per_atom": 6.0, "centre_eV": -12.21, "lower_mark_eV": -12.6, "upper_mark_eV": -12.0}, "La 5d": {"electrons_per_atom": 1.8, "centre_eV": null, "lower_mark_eV": null, "upper_mark_eV": -2.5}, "La 4f": {"electrons_per_atom": 0.2, "centre_eV": -2.67, "lower_mark_eV": -3.6, "upper_mark_eV": -1.6}, "U 6d": {"electrons_per_atom": 1.9, "centre_eV": null, "lower_mark_eV": null, "upper_mark_eV": -2.9}, "U 5f": {"electrons_per_atom": 3.2, "centre_eV": -0.28, "lower_mark_eV": -2.0, "upper_mark_eV": -0.1}, "Se 4p": {"electrons_per_atom": 4.8, "centre_eV": -3.21, "lower_mark_eV": -4.1, "upper_mark_eV": -2.5}}, "shares_within_0.3_eV_of_the_valence_band_top_percent": {"U 5f": 91, "Se 4p": 3, "La 5d": 3, "U 6d": 1, "the rest": 1}, "shares_within_0.3_eV_of_the_conduction_band_bottom_percent": {"U 6d": 35, "La 5d": 34, "Se 4p": 8, "U 5f": 5, "La 4f": 2, "the rest": 17}, "shares_of_the_highest_filled_state_percent": {"U 5f": 83, "Se 4p": 11, "La 4f": 3, "the rest": 2}, "shares_of_the_lowest_empty_state_percent": {"U 6d": 43, "La 5d": 34, "Se 4p": 7, "the rest": 17}}, "structure": {"cell": {"a": 7.608, "b": 4.389, "c": 8.283, "beta": 107.78}, "sites": [["Rb", "1a", 0, 0, 0], ["Rb", "1e", 0.5, 0.5, 0], ["La", "1f", 0, 0.5, 0.5], ["U", "1g", 0.5, 0, 0.5], ["Se", "2m", 0.2398, 0, 0.7042], ["Se", "2n", 0.2699, 0.5, 0.2972]], "relaxed_in": "r²SCAN+rVV10", "starting_structure": "a calculated one from the Alexandria database"}, "ground_state": {"method": "r²SCAN+rVV10", "program": "our DFT code", "energy_above_hull_meV_per_atom": 1, "magnetic_order": "antiferromagnetic"}, "notes_on_the_results": {"notes": ["Part of La 5d lies far down, among the s bands, which pull its lower mark down to −11.7 eV, and can pull its centre too, which comes out at −4.13 eV, so neither is given as a value.", "Part of U 6d lies far down, among the s bands, which pull its lower mark down to −13.3 eV, and can pull its centre too, which comes out at −4.62 eV, so neither is given as a value.", "The highest energy at which Rb 4p holds most of the states is −11.81 eV, and the next band begins 6.95 eV above that."]}, "run_times": {"this_property": ["Our DFT code, r²SCAN+rVV10 single point with density of states (16 atoms, 84 k-points, 416-point k-mesh for the density of states, spin-polarised): 17 min on 16 vCPUs (Intel Xeon)."]}}